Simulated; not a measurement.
{"conductor": "IrAl (CsCl type)", "boundary": "Σ31 (651)[-111] symmetric tilt boundary", "disorientation_deg": 17.9, "series": ["The resistance of grain boundaries in IrAl (CsCl type): symmetric tilt about [-111]", "The resistance of the Σ31 (651)[-111] symmetric tilt boundary in cubic conductors"], "method": "Landauer transmission at zero bias between two semi-infinite perfect crystals, from plane-wave PAW DFT in our DFT code, in r²SCAN, PBEsol, LAK (the meta-GGA of Lebeda, Aschebrock and Kümmel) and PBEsol+SOC (with spin–orbit coupling), all on one structure. The junction's potential comes from a slab of 284 atoms, with about 15 Å or more of each crystal, k-points that span 57 Å or more, Fermi–Dirac occupations at 300 K and no search for lower electronic states. Each crystal's potential comes from a bulk run of its own. The plane waves fade out smoothly around 570 eV in r²SCAN, 330 eV in PBEsol, 570 eV in LAK and 330 eV in PBEsol+SOC. The conductance per area, G, is averaged over the electrons' energies at 300 K, with the atoms at rest, and is summed over 1,097 inequivalent k-points in r²SCAN, which the program refined. With G₁ and G₂ the perfect crystals' ballistic conductances, the specific resistance is 1/G − (1/G₁ + 1/G₂)/2, a formula that takes the arriving electrons' directions to be randomised. 1 fΩ m² is 10⁻¹⁵ Ω m². In r²SCAN, PBEsol, LAK and PBEsol+SOC we left out the program's second self-consistent run, at 300 K and on refined k-points.", "structure_found_by": "The clean boundary is flat, ordered and at 0 K. 638 trials on interatomic potentials, ranked by the learned potential PET-MAD, proposed its forms, at the crystal's own composition. r²SCAN relaxed the best in a periodic bicrystal, whose boundaries are about 13 Å apart, and this is the lowest that ended soundly, or the simplest that ties with it. It was then set between two perfect crystals at r²SCAN's lattice, which were held at the offset of that bicrystal's grains, and r²SCAN relaxed the 25 Å between them again, in a slab with about 7 Å or more of each.", "tests": "On 15 ordered grain boundaries in 11 conductors, 25 Å of each crystal in the slab changed the resistance by at most 0.5%. Relaxing a region about 10 Å thicker around each of those boundaries changed its resistance by at most 2%. As a second code, SIESTA with TBtrans repeated 200 of our smaller ordered boundaries in PBEsol, on the same structures and by the same formula. Of those, 95 had a guest, and 183 were drawn at random. It gave no result on 2 more. Our DFT code's whole resistance differed from SIESTA's by a median 1.3%, and by at most 20%.", "lab_check": "We found no usable measurement of the resistance of a boundary or fault in such a compound. On elemental metals' clean boundaries this method missed its lab check, as in earlier studies, since real polycrystals resisted up to several times as much.", "doubts": ["Some of these results are doubtful; see the notes after them."], "results": {"r²SCAN": {"specific_resistance_fOhm_m2": 6.47, "conductance_per_fOhm_m2": 0.1032, "perfect_crystal's_ballistic_conductance_per_fOhm_m2": 0.31, "percent_of_channels_reflected": 66.7, "program's_estimate_of_the_k_sum's_error_in_the_conductance_percent": 0.8}, "PBEsol": {"specific_resistance_fOhm_m2": 5.82, "conductance_per_fOhm_m2": 0.1125, "perfect_crystal's_ballistic_conductance_per_fOhm_m2": 0.325, "percent_of_channels_reflected": 65.4, "program's_estimate_of_the_k_sum's_error_in_the_conductance_percent": 0.8}, "LAK": {"specific_resistance_fOhm_m2": 7.7, "conductance_per_fOhm_m2": 0.08895, "perfect_crystal's_ballistic_conductance_per_fOhm_m2": 0.283, "percent_of_channels_reflected": 68.5, "program's_estimate_of_the_k_sum's_error_in_the_conductance_percent": 0.8}, "PBEsol+SOC": {"specific_resistance_fOhm_m2": 6.47, "conductance_per_fOhm_m2": 0.1028, "perfect_crystal's_ballistic_conductance_per_fOhm_m2": 0.307, "percent_of_channels_reflected": 66.5, "program's_estimate_of_the_k_sum's_error_in_the_conductance_percent": 0.8}}, "range_across_methods_as_percent_of_their_mean": 28.6, "resistivity_that_one_such_boundary_across_a_line_every_10_nm_would_add_uOhm_cm": {"r²SCAN": 64.7, "PBEsol": 58.2, "LAK": 77.0, "PBEsol+SOC": 64.7}, "copper_calculated_likewise": {"boundary": "Σ5 (210)[001] symmetric tilt boundary", "specific_resistance_fOhm_m2": {"r²SCAN": 0.142, "PBEsol": 0.14, "LAK": 0.146}, "this_boundary's_over_that": {"r²SCAN": 46, "PBEsol": 42, "LAK": 53}}, "the_boundary": {"about": "In r²SCAN, for the clean boundary in the periodic bicrystal. A bond joins unlike atoms within 3.24 Å. An atom is disturbed if its neighbours lie, as a root mean square, over a tenth of the shortest bond from their places in either grain.", "lattice_constants_A": [2.994, 2.994, 2.994], "energy_J_m2": 1.293, "excess_volume_A3_per_A2": 0.37, "repeat's_area_A2": 70.6, "the_boundary's_plane_is": "no mirror or glide plane", "disturbed_atoms_per_nm2": 34.0, "net_bonds_missing_per_nm2": 17.0, "shortest_distances_A": {"bicrystal": {"Al–Al": 2.7, "Al–Ir": 2.42, "Ir–Ir": 2.78}, "bulk": {"Al–Al": 2.99, "Al–Ir": 2.59, "Ir–Ir": 2.99}}}, "its_electrons": {"method": "r²SCAN", "percent_reflected_at_0.15_eV_below_the_Fermi_level_at_it_and_0.15_eV_above": [63, 66, 70], "least_and_most_Bader_charge_e": {"between_the_crystals": {"Al": [2.07, 2.33], "Ir": [-2.73, -2.07]}, "in_the_lower_crystal": {"Al": 2.33, "Ir": -2.33}}}, "structure": {"repeat_in_the_plane_A": [[5.1851, 0.0, 0.0], [1.7284, 13.6091, 0.0]], "lower_crystal": {"fills_the_heights_below_A": 0.303, "vectors_A": [[-5.1851, 0.0, 0.0], [-1.7284, -13.6091, 0.0], [1.7284, 2.4145, 0.3802]], "atoms_A": [["Ir", 1.714, 6.567, 3.915], ["Al", 2.578, 7.445, 6.196]]}, "atoms_between_A": [["Al", 2.573, 12.052, 0.481], ["Ir", 5.166, 12.051, 0.502], ["Al", 2.572, 0.857, 0.859], ["Ir", 5.167, 0.855, 0.877], ["Al", 4.302, 3.275, 1.239], ["Ir", 1.71, 3.275, 1.252], ["Al", 0.846, 5.696, 1.624], ["Ir", 3.437, 5.697, 1.636], ["Al", 2.571, 8.112, 2.011], ["Ir", 5.162, 8.111, 2.019], ["Al", 4.293, 10.518, 2.397], ["Ir", 1.701, 10.519, 2.4], ["Al", 6.02, 12.926, 2.776], ["Ir", 3.429, 12.925, 2.771], ["Al", 0.84, 1.731, 3.143], ["Ir", 3.434, 1.733, 3.133], ["Al", 2.574, 4.159, 3.519], ["Ir", 5.168, 4.16, 3.511], ["Al", 4.303, 6.586, 3.917], ["Ir", 1.706, 6.586, 3.905], ["Al", 6.023, 8.995, 4.316], ["Ir", 3.425, 8.993, 4.303], ["Al", 2.55, 11.386, 4.695], ["Ir", 5.144, 11.39, 4.681], ["Al", 2.555, 0.185, 5.053], ["Ir", 5.15, 0.19, 5.036], ["Al", 4.298, 2.61, 5.398], ["Ir", 1.716, 2.609, 5.385], ["Al", 0.851, 5.054, 5.791], ["Ir", 3.441, 5.05, 5.766], ["Al", 2.576, 7.488, 6.227], ["Ir", 5.159, 7.475, 6.191], ["Ir", 1.673, 9.865, 6.61], ["Al", 4.269, 9.857, 6.643], ["Ir", 3.398, 12.257, 6.95], ["Al", 5.987, 12.234, 6.992], ["Ir", 3.434, 1.058, 7.287], ["Al", 0.836, 1.065, 7.316], ["Ir", 5.182, 3.489, 7.598], ["Al", 2.583, 3.51, 7.653], ["Ir", 1.716, 5.95, 8.026], ["Al", 4.312, 5.965, 8.065], ["Ir", 3.392, 8.342, 8.513], ["Al", 5.99, 8.353, 8.624], ["Ir", 5.109, 10.736, 8.91], ["Al", 2.521, 10.667, 9.02], ["Ir", 1.692, 13.116, 9.204], ["Al", 4.255, 13.097, 9.222], ["Ir", 1.729, 1.959, 9.507], ["Al", 4.308, 1.986, 9.547], ["Ir", 3.501, 4.4, 9.808], ["Al", 0.917, 4.415, 9.837], ["Ir", 5.122, 6.732, 10.348], ["Al", 2.489, 6.803, 10.471], ["Ir", 1.641, 9.183, 10.947], ["Al", 5.957, 11.555, 11.27], ["Ir", 3.395, 11.557, 11.261], ["Ir", 3.403, 0.41, 11.356], ["Al", 0.798, 0.445, 11.379], ["Al", 4.184, 8.774, 11.596], ["Ir", 5.193, 3.009, 11.646], ["Al", 2.577, 3.207, 11.83], ["Al", 0.818, 5.369, 12.349], ["Ir", 3.429, 5.512, 12.357], ["Al", 4.276, 1.55, 13.363], ["Ir", 1.703, 1.532, 13.386], ["Al", 2.483, 10.226, 13.387], ["Al", 4.255, 12.75, 13.416], ["Ir", 1.66, 12.704, 13.433], ["Ir", 5.1, 10.305, 13.541], ["Al", 5.951, 7.918, 13.991], ["Ir", 3.348, 7.927, 14.053], ["Al", 4.363, 5.535, 14.61], ["Ir", 1.726, 5.648, 14.634], ["Al", 2.639, 3.283, 14.847], ["Ir", 5.218, 3.124, 15.04], ["Al", 0.814, 0.626, 15.445], ["Ir", 3.437, 0.621, 15.464], ["Al", 5.993, 11.815, 15.629], ["Ir", 3.416, 11.82, 15.665], ["Al", 4.279, 9.42, 15.895], ["Ir", 1.679, 9.47, 15.981], ["Al", 2.613, 7.097, 16.424], ["Ir", 5.188, 7.072, 16.488], ["Al", 0.897, 4.657, 16.844], ["Ir", 3.478, 4.649, 16.894], ["Al", 4.344, 2.238, 17.227], ["Ir", 1.762, 2.209, 17.283], ["Al", 4.293, 13.363, 17.626], ["Ir", 1.717, 13.375, 17.653], ["Al", 2.57, 10.966, 17.925], ["Ir", 5.163, 10.97, 17.949], ["Ir", 3.452, 8.594, 18.333], ["Al", 6.056, 8.592, 18.305], ["Ir", 1.749, 6.176, 18.762], ["Al", 4.338, 6.18, 18.732], ["Al", 2.613, 3.755, 19.131], ["Ir", 5.208, 3.755, 19.152], ["Al", 0.877, 1.333, 19.503], ["Ir", 3.475, 1.324, 19.529], ["Al", 6.04, 12.506, 19.88], ["Ir", 3.456, 12.511, 19.889], ["Al", 4.322, 10.11, 20.237], ["Ir", 1.728, 10.109, 20.245], ["Al", 2.606, 7.707, 20.621], ["Ir", 5.194, 7.708, 20.632], ["Al", 0.882, 5.292, 21.019], ["Ir", 3.475, 5.291, 21.033], ["Al", 4.337, 2.87, 21.403], ["Ir", 1.745, 2.871, 21.414], ["Al", 2.603, 0.45, 21.779], ["Ir", 5.198, 0.449, 21.787], ["Al", 2.598, 11.643, 22.156], ["Ir", 5.192, 11.644, 22.158], ["Al", 6.058, 9.236, 22.53], ["Ir", 3.465, 9.235, 22.53], ["Al", 4.333, 6.825, 22.917], ["Ir", 1.74, 6.827, 22.913], ["Al", 2.606, 4.41, 23.305], ["Ir", 5.199, 4.41, 23.299], ["Al", 0.877, 1.991, 23.687], ["Ir", 3.47, 1.991, 23.675], ["Al", 6.06, 13.185, 24.067], ["Ir", 3.469, 13.183, 24.052], ["Al", 4.332, 10.771, 24.448], ["Ir", 1.74, 10.77, 24.426], ["Al", 2.606, 8.359, 24.828], ["Ir", 5.198, 8.359, 24.805]], "upper_crystal": {"fills_the_heights_above_A": 25.006, "vectors_A": [[5.1851, 0.0, 0.0], [1.7284, 13.6091, 0.0], [-1.7284, -2.4145, 0.3802]], "atoms_A": [["Ir", 5.199, 7.042, 16.452], ["Al", 4.335, 6.164, 18.733]]}}, "notes_on_the_results": {"doubts": ["In PBEsol, LAK and PBEsol+SOC: a crystal's potential in the slab strays from its bulk's by over 0.15 eV somewhere, so the slab may be too short.", "In the transmission's longer slab r²SCAN leaves a force of 0.17 eV/Å on a relaxed atom."]}, "run_times": ["r²SCAN relaxation between two leads, in our DFT code (200 atoms): 508 s on 32 vCPUs (AMD EPYC).", "r²SCAN transmission in our DFT code, in which at least one calculation stopped for want of memory: 310 s on 32 vCPUs (AMD EPYC).", "r²SCAN transmission in our DFT code (284 atoms): 952 s on one H100.", "PBEsol transmission in our DFT code (284 atoms): 17,158 s on 32 vCPUs (AMD EPYC 9755).", "LAK transmission in our DFT code, in which at least one calculation stopped for want of memory: 106 s on 32 vCPUs (AMD EPYC).", "LAK transmission in our DFT code (284 atoms): 1,057 s on one H100.", "PBEsol+SOC transmission in our DFT code (284 atoms): 5,612 s on one H100."]}